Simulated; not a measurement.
{"fragment": "H2", "formula": "H2", "covered_by": "H*, 12 in the cell, or 8.8 a nm²", "face": "γ-TiAl(110)", "about": "Part of a network of reactions for the thermal atomic layer deposition of TiAl on itself. The slab was cut from the crystal at rev-vdW-DF2's lattice (a = 2.808, c = 4.064 Å), and is 8.4 Å thick, with its lowest 57% of atoms held and Al outermost. Its indices are those of the usual four-atom cell, whose a is √2 times that one. In rev-vdW-DF2 it had the lowest surface energy, by only 1 to 3%, of 8 endings of 5 low-index faces that aren't polar, each in its smallest cell, at chemical potentials midway between those of the film's equilibria with its two neighbouring solids. In rev-vdW-DF2's tests of this slab with Cl, CO and an adatom, a finer k-mesh than the energies' moved an energy of adsorption by up to 0.02 eV (1.3%), a wider cell (where the site was the same) by 0.02 eV (1.4%), and more held layers by 0.09 eV (6.0%), where the percentages are of those energies' mean size. The film is taken to be this form of the crystal, though it may grow in another, or be amorphous. The clean slab has no moment in rev-vdW-DF2, but r²SCAN+rVV10 has a magnetic state that is 5 meV an atom lower, which isn't used.", "method": "Plane-wave PAW DFT in our DFT code. rev-vdW-DF2 made the structures and vibrations, from starts that learned potentials proposed, and r²SCAN+rVV10, optB88-vdW and RPBE are single points on those structures. optB88-vdW is close kin to rev-vdW-DF2, so their agreement shows little. RPBE has no dispersion, so it binds large fragments too weakly, to the slab and to each other. A star marks what is adsorbed. Energies are electronic, with no zero-point energy unless they say so. PET-MAD ran with D3 dispersion. The slab is Al48Ti36, with its lowest 48 atoms held, in a cell of 1.37 nm² by 25 Å, with a dipole correction. Its k-mesh is 2×2 shifted for structures and 3×3 for energies, which are extrapolated from a Gaussian smearing of 0.2 eV. Each energy had a search for lower electronic states. rev-vdW-DF2's also tested for a magnet, and the other methods have spin only where it found one. In a bond or a structure the slab's atoms are marked (s) and the layer's (l), and z is from the slab's highest atom under the layer alone. Atoms count as bonded within 1.22 times the sum of their covalent radii plus 0.1 Å, and hollows of different stacking aren't told apart. Wavenumbers are with the slab held still, so by the reduced mass the stretch of a bond to one of its atoms is too low, by up to about half where that atom is much the lighter. The layer is held still too, so the stretch of a heavy atom's bond to one of its light atoms can be several times too low. The layer's copies are spectators, and whatever the equation names is added to them. Every structure has that same count, which stay whole on the slab but are arranged anew, and its energy is taken against the layer alone, as its own search arranged it, which needn't be the lowest way. What is added can squeeze the spectators into the rest of a small cell, which can cost more than on a wide face at this coverage. Only a metal atom that is added, bare or in a complex, may bond to spectators, and not if one of its ligands is their like. Any other bond to one counts as another species, and so as another step. Whether such a layer would form, or last at a process's temperature, isn't tested here.", "the_layer_alone_in_rev-vdW-DF2": {"copies_by_their_bonds": {"H to 1 Al and 2 Ti": 12}}, "known_errors": ["Against 9 binding energies of H, O and small molecules on Ru, Rh and Ir, derived from measurements, the mean absolute error was 0.33 eV (29% of the mean size) in rev-vdW-DF2, 0.49 (43%) in r²SCAN+rVV10, 0.33 (29%) in optB88-vdW and 0.29 (25%) in RPBE. In rev-vdW-DF2, all of them were too strong. RPBE's error is mostly that of NH₃ and two alkanes, which it binds too weakly or not at all. In rev-vdW-DF2, 7 differences between them of over 0.2 eV (0.61 on average) were 25% off, and 100% had the right sign. So rev-vdW-DF2 missed our pass mark (0.2 eV and 25%, with differences under 50% off and 85% right in sign). Trends between faces are barely tested. No measured case had a halogen, a precursor or a large ligand, or was on Mo or a compound.", "That check is of clean faces. Among spectators only two values were checked, water's binding among O on Ru and CO's barrier to burning among O on Rh (with 0.44 of a layer, against the measured 0.5), and the mean absolute error was 0.18 eV (20% of the mean size) in rev-vdW-DF2, 0.33 (37%) in r²SCAN+rVV10, 0.18 (21%) in optB88-vdW and 0.27 (30%) in RPBE. These are too few for a pass.", "A lower arrangement may exist. A fragment that is no step's reactant has seldom had such a start.", "Of 161 random states and tops on covered faces, a search twice as long from another seed found one lower by over 0.1 eV for 29 (18%), by 1.12 eV at most, and only a higher one for 25. It found one for 1 of the 2 that had none.", "In 14 random cases with no spin in the narrower cells, VASP's r²SCAN+rVV10 gave the saddles' heights over their two ends within 0.008 eV of this program's on average (1.0% of their mean size), and 0.04 eV at worst."], "search": "The learned potential PET-MAD relaxed 56 starts, and then 32 changes to the lowest. The starts brought the free molecule down onto the layer or into a hole in it, or took its poses from the clean face, so a lower form may lie behind a barrier. Another learned potential relaxed the lowest again. DFT relaxed 5 of the proposed structures.", "reaction": "H2(g) → H2*", "its_energy_eV": {"covered": {"rev-vdW-DF2": -0.05, "r²SCAN+rVV10": 0.04, "optB88-vdW": -0.15, "RPBE": -0.15, "range": "0.19 eV, of values near zero (0.19 eV without RPBE)", "signs": "differ"}, "clean": {"rev-vdW-DF2": -0.05, "r²SCAN+rVV10": -0.04, "optB88-vdW": -0.06, "RPBE": 0.0}}, "rise_from_the_clean_face_eV": {"rev-vdW-DF2": 0.0, "r²SCAN+rVV10": 0.08, "optB88-vdW": -0.09, "RPBE": -0.15, "range": "0.23 eV, of values near zero (0.17 eV without RPBE)", "signs": "differ"}, "in_rev-vdW-DF2": {"bonded": "it lies clear of the slab", "bonded_on_the_clean_face": "no bond to the slab", "bonds_to_the_slab_Å": "none, and the nearest contact is 3.48 Å", "own_bonds_Å": {"H1–H2": 0.75}, "bader_charge_e": -0.01, "bader_charges_e": {"H1": -0.02, "H2": 0.0}, "work_function_eV": {"the_layer_alone": 3.82, "with_it": 4.12}, "wavenumbers_cm-1": "50 82 131 168 215 4268", "to_the_nearest_spectators_Å": ["H2–H(l) 2.77", "H2–H(l) 3.22", "H2–H(l) 3.85"], "structure_Å": "H1 0.00 0.00 3.32; H2 -0.28 0.68 3.17; H(l) -1.52 2.89 2.04; H(l) 0.18 0.05 0.04; H(l) 0.34 2.86 0.06"}, "run_times": ["a search for a fragment's layers with the learned potential PET-MAD (116 atoms): 2,488 s on 16 vCPUs (AMD EPYC).", "anneals by molecular dynamics, and relaxations with a learned potential, and not DFT (96 atoms): 141 s on one shared H100.", "relaxations with a learned potential, and not DFT, 2 runs (96 to 98 atoms): 1 to 2 s each on one shared H100.", "rev-vdW-DF2 relaxation of a slab in our DFT code, 10 runs (96 to 98 atoms): 49 to 163 s each on 16 vCPUs (AMD EPYC, Intel Xeon).", "rev-vdW-DF2 single point on a slab in our DFT code, with a search for lower electronic states, 4 runs (96 to 98 atoms): 23 to 376 s each on 16 vCPUs (AMD EPYC, Intel Xeon).", "a search for a fragment's poses with the learned potential PET-MAD (86 atoms): 153 s on 16 vCPUs (Intel Xeon).", "a search for a fragment's poses among spectators with the learned potential PET-MAD (98 atoms): 203 s on 16 vCPUs (AMD EPYC).", "r²SCAN+rVV10 single point on a slab in our DFT code, with a search for lower electronic states, 2 runs (96 to 98 atoms): 142 to 149 s each on 16 vCPUs (AMD EPYC).", "optB88-vdW single point on a slab in our DFT code, with a search for lower electronic states, 2 runs (96 to 98 atoms): 58 to 64 s each on 16 vCPUs (Intel Xeon).", "RPBE single point on a slab in our DFT code, with a search for lower electronic states, 2 runs (96 to 98 atoms): 41 to 67 s each on 16 vCPUs (AMD EPYC, Intel Xeon).", "rev-vdW-DF2 force constants of an adsorbate by finite differences in our DFT code (98 atoms): 138 s on 16 vCPUs (AMD EPYC)."]}